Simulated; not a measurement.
{"formula": "CdIn2Te4", "space_group": "I-42m", "property": "effective masses", "method": {"name": "r²SCAN+rVV10 without spin–orbit coupling or phonons, as the bare bands' conductivity masses, averaged over each edge's carriers at 300 K", "program": "The DFT code and BoltzTraP2 26.3.1", "known_error": "In our tests against HSE06 with spin–orbit coupling, r²SCAN's mean masses were 8% off for the electrons of 12 semiconductors and 13% off for the holes of nine, which were mostly too light."}, "notes": ["A carrier's mass is the harmonic mean over directions.", "The distance to the next band is the least at one k-point, among the states within 0.1 eV of the edge.", "Spin–orbit coupling on its heavy atoms can change the masses markedly.", "Spin–orbit coupling splits a degenerate valence top, and can make the holes' density-of-states mass lighter.", "The remaining notes are on the crystal's structure and ground state.", "Without spin–orbit coupling, a narrow gap in r²SCAN+rVV10 of a compound of Sb, Te, Hg or Tl can be too wide as well as too narrow.", "With spin–orbit coupling a gap in r²SCAN+rVV10 is usually too narrow, so it needn't be nearer the real one than the gap without."], "structure": {"cell": {"a": 6.234, "c": 12.651}, "sites": [["Cd", "2a", 0, 0, 0], ["In", "4d", 0, 0.5, 0.25], ["Te", "8i", 0.2228, 0.2228, 0.3866]], "relaxed_in": "r²SCAN+rVV10", "starting_structure": "a calculated one from the Alexandria database"}, "values": {"electron_mass_mₑ": 0.14, "electron_masses_by_direction_mₑ": {"in the ab plane": 0.13, "along c": 0.16}, "electron_density_of_states_mass_mₑ": 0.13, "effective_density_of_conduction_states_at_300_K_per_cm3": 1.1e+18, "conduction_bottom_at": "Γ", "distance_to_the_next_conduction_band_eV": 1.24, "hole_mass_mₑ": 0.48, "hole_masses_by_direction_mₑ": {"in the ab plane": 0.44, "along c": 0.58}, "hole_density_of_states_mass_mₑ": 1.2, "effective_density_of_valence_states_at_300_K_per_cm3": 3.3e+19, "valence_top_at": "Γ", "distance_to_the_next_valence_band_eV": 0.0}, "measured": ["Measured on CdIn2Te4 (I-4): electron mass 0.15 m_e (approximate, nearly independent of composition across the CdIn2Se4-CdIn2Te4 alloys, thermoelectric power).", "Measured on CdIn2Te4 (I-4): electron mass 0.15 m_e (approximate, thermoelectric power)."], "ground_state": {"method": "r²SCAN+rVV10", "program": "dft", "energy_above_hull_meV_per_atom": 0, "magnetic_order": "none"}, "notes_on_the_results": {"notes": ["Two bands meet at the valence top, to within 5 meV."]}, "run_times": {"this_property": ["r²SCAN+rVV10 single point with band energies (7 atoms, 36 k-points, bands at 27 k-points): 13 s on 4 vCPUs (Intel Xeon).", "r²SCAN+rVV10 single point with band energies, 5 runs (7 atoms, 36 k-points): from 13 s (bands at 253 k-points) to 39 s (bands at 320 k-points) on 16 vCPUs (Intel Xeon), summing to 1.9 min.", "BoltzTraP2, band interpolation and Boltzmann transport (7 atoms, 4 bands, 624 irreducible k-points): 15 s on 4 vCPUs (AMD EPYC).", "Together these used 32 vCPU-minutes."]}}